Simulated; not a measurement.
{"formula": "HgGaCl4", "space_group": "P-1", "property": "refractive index and optical absorption", "method": {"name": "r²SCAN+rVV10 by independent particles, moved to HSE06's gap, without excitons, local fields, phonons or spin–orbit coupling", "program": "dft", "known_error": "In our tests on three crystals of molecules or rare-gas atoms the refractive index was 6 to 9% too high, partly because their relaxed cells are denser than the measured ones."}, "notes": ["If p, d or f levels of Hg form a band edge, spin–orbit coupling mixes them, which can shrink the spread between polarisations.", "The onsets rest on HSE06's gap, which is too narrow in such crystals, and leave out excitons, which lower a real edge and so take back much of that error, or reverse it. In our two tests, that gap lay 0.3 and 0.4 eV above the measured edge of absorption.", "Coordinates of k are in the reciprocal axes of the conventional cell.", "The remaining notes are on the crystal's structure and ground state.", "In a crystal of molecules, the gap in r²SCAN+rVV10 was typically 35 to 45% narrower than by G₀W₀ in our tests."], "values": {"refractive_index_at_long_wavelengths": 1.91, "electronic_permittivity": 3.64, "refractive_index_at_589_nm": 1.97, "refractive_index_at_589_nm_by_polarisation": {"nearly perpendicular to the ac plane": 1.86, "at 35° from a": 1.89, "at 19° from c": 2.13}, "birefringence_at_long_wavelengths": 0.218, "birefringence_at_589_nm": 0.274, "abbe_number": 20, "onset_of_direct_absorption_at_1_per_μm_eV": 4.02, "onset_above_band_gap_eV": 0.15, "onset_of_direct_absorption_at_10_per_μm_eV": 4.04, "direct_absorption_at_589_nm_per_μm": 0, "efficiency_of_an_ideal_solar_cell_0.5_μm_thick_by_direct_absorption_percent": 0.0}, "structure": {"cell": {"a": 6.346, "b": 6.369, "c": 9.275, "alpha": 83.33, "beta": 74.24, "gamma": 61.78}, "sites": [["Hg", "2i", 0.0647, 0.4887, 0.1208], ["Ga", "2i", 0.3845, 0.8518, 0.7513], ["Cl", "2i", 0.1081, 0.8305, 0.6689], ["Cl", "2i", 0.2497, 0.4693, 0.3335], ["Cl", "2i", 0.3275, 0.8337, 0.9942], ["Cl", "2i", 0.4188, 0.1719, 0.6748]], "relaxed_in": "r²SCAN+rVV10", "starting_structure": "a calculated one from the Materials Project"}, "ground_state": {"method": "r²SCAN+rVV10", "program": "dft", "energy_above_hull_meV_per_atom": 0, "magnetic_order": "none"}, "notes_on_the_results": {"notes": ["Every transition is moved up by 0.74 eV, which makes the least direct gap 4.02 eV, as in HSE06. The band gap in HSE06 is 3.87 eV, and without phonons nothing is absorbed between the two.", "The transition across r²SCAN+rVV10's least direct gap, at a point near k = (0.37, 0.22, −0.15), is allowed: its Kane energy 2|p|²/m is 1.36 eV, as a mean over polarisations.", "Some polarisation reaches 1 per μm at 4.02 eV, and at 4.23 eV all of them do, a spread of 0.20 eV. The first polarisation lies at 17° from c and the last perpendicular to the ac plane, 88° apart.", "Up to 11 eV, the mean ε₂, smoothed by 0.1 eV, has 6 peaks, of which the lowest in energy and the most prominent are 3.8 at 4.2 eV, 2.9 at 6.0 eV, 3.9 at 7.1 eV and 4.7 at 8.8 eV."]}, "run_times": {"this_property": ["HSE06 single point with band energies (12 atoms, 18 k-points, bands at 8 k-points): 17 s on 16 vCPUs (AMD EPYC).", "r²SCAN+rVV10 single point with independent-particle optics (12 atoms, 75 k-points, 119 bands, k·p interpolation between the k-points): 30 s on 16 vCPUs (AMD EPYC).", "r²SCAN+rVV10 single point with independent-particle optics (12 atoms, 75 k-points, 1 k-point for the optics, 26 empty bands): 17 s on 16 vCPUs (AMD EPYC).", "Together these used 17 vCPU-minutes."]}}